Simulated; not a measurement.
{"material": "amorphous Ta₅₇La₃₅Ti₈ oxide", "family": "optical oxide films and glasses", "design": {"base": "Ta", "second": "Ti", "second_percent": 8, "third": "La", "third_percent": 35, "fourth": null, "fourth_percent": 0}, "nominal_atomic_percent": {"La": 11.25, "O": 67.85, "Ta": 18.33, "Ti": 2.57}, "method": "One cell of this glass, which learned potentials quenched from the melt and DFT then relaxed. One cell's values scatter about the glass's. Springs kept the hot anions from pairing. So fast a quench leaves more disorder than a real glass has, and the composition may really crystallise or unmix. VASP then calculated the cells in r²SCAN+rVV10 at one k-point, without spin. A cell counts as relaxed if no force is over 0.15 eV/Å. A learned potential proposes how the ions follow a strain or a field, and directions in which it slides are pinned. That can leave one cell's modulus a fifth too high. The moduli are Voigt's averages, an upper bound. Neighbours are counted within 1.32 times the cation's usual distance to its three nearest anions, and their means are over the cations. The mean bond length averages each kind of bond's median. The formation energy is from the elements' crystals and molecules, whose runs had their own cutoff and k-meshes, with no correction. The electrons' responses are plain r²SCAN's. The spectrum is of independent electrons on a finer mesh, with the empty bands raised by HSE06's shift. Tauc's line is fitted where α is 30,000 to 200,000 per cm, and no gap is given where it ends well below the cells' lowest transitions. The index is at 633 nm, from ε∞ in a finite field, with that spectrum's dispersion.", "check_against_measurements": {"summary": "Against measurements on dense films and bulk glasses of oxides and oxynitrides, this method's mean error, and its root-mean-square error in a change, were: density 1% low and 5% (45 cases); Young's modulus 18% low and 21% (29 cases); index 1% high and 3% (34 cases); dielectric constant κ 3% low and 37% (76 cases); Tauc gap 13% low and 23% (31 cases, and 1 with no value). Over amorphous materials of all sorts, they were 1% high and 2% for 50 bond lengths, and 1% high and 13% for 53 coordination numbers. No formation energy or thermal conductivity was compared.", "properties": {"density": {"bar": "met", "least_change_taken_as_resolved": "12%"}, "Young's modulus": {"bar": "missed, with an error in a change of 21% (23% among films), against a bar of 11% and 64% for predicting no change", "least_change_taken_as_resolved": "26%"}, "refractive index": {"bar": "missed, with an error in a change of 4.1% among films, against a bar of 3.5% and 19% for predicting no change", "least_change_taken_as_resolved": "7%"}, "dielectric constant κ": {"bar": "missed, with an error in a change of 37% (45% among films), against a bar of 15% and 90% for predicting no change", "least_change_taken_as_resolved": "57%"}, "Tauc gap": {"bar": "missed, with an error in a change of 23%, against a bar of 9% and 39% for predicting no change", "least_change_taken_as_resolved": "26%"}, "mean bond length": {"bar": "missed, with an error in a change of 2.7% among films, against a bar of 2% and 22% for predicting no change", "least_change_taken_as_resolved": "4%"}, "mean coordination number": {"bar": "missed, with an error in a change of 13% (15% among films), against a bar of 10% and 69% for predicting no change", "least_change_taken_as_resolved": "17%"}}}, "known_limit": "In the comparison with measurements, five of nine films with much La or Zr had a calculated κ of 1.6 to 1.8 times the measured one, though two of LaLuO₃ had a third too little. So a rise in κ that comes from adding either may not be real.", "atoms_in_the_cell": {"La": 11, "O": 70, "Ta": 19, "Ti": 3}, "density_g_per_cm3": 7.326, "youngs_modulus_gpa": 82.169, "mean_coordination": 6.545, "mean_bond_length_angstrom": 2.213, "formation_energy_ev_per_atom": -3.34, "static_dielectric_constant": 24.001, "refractive_index": 2.117, "tauc_gap_ev": 4.737, "bulk_modulus_gpa": 73.764, "shear_modulus_gpa": 31.259, "electronic_dielectric_constant": 4.318, "hse06_gap_between_levels_at_gamma_ev": 4.81, "failures": [], "structure_from_the_learned_potential": {"cubic_cell_side_angstrom": 11.321, "positions_angstrom": {"La": [[1.115, 3.188, 4.569], [8.203, 9.396, 9.441], [0.862, 10.896, 8.978], [0.582, 4.054, 10.786], [7.741, 2.454, 9.619], [8.026, 11.309, 2.71], [0.599, 9.857, 4.56], [4.845, 6.459, 9.36], [3.166, 8.801, 0.333], [11.1, 6.321, 6.516], [7.765, 3.204, 5.521]], "O": [[4.931, 5.848, 2.168], [9.724, 10.812, 4.436], [9.53, 4.723, 4.639], [7.024, 7.474, 8.292], [10.296, 2.004, 5.697], [3.267, 4.396, 3.488], [3.291, 6.303, 11.283], [6.136, 1.491, 1.787], [0.386, 4.104, 6.733], [10.894, 10.627, 6.808], [4.001, 4.348, 8.621], [4.794, 0.591, 5.547], [2.524, 10.438, 7.193], [6.236, 2.496, 7.643], [6.81, 11.281, 9.604], [5.118, 1.81, 10.262], [5.275, 10.337, 7.557], [3.829, 10.561, 10.13], [3.115, 8.202, 8.899], [0.864, 5.869, 9.116], [3.388, 1.011, 1.084], [9.114, 4.418, 7.37], [5.407, 8.135, 10.993], [0.996, 7.859, 0.093], [6.443, 8.708, 5.714], [10.315, 10.963, 1.439], [6.254, 3.639, 0.435], [7.47, 9.694, 0.867], [0.299, 8.698, 8.695], [0.895, 5.619, 4.411], [4.812, 8.771, 2.15], [3.441, 3.688, 0.808], [0.452, 1.617, 0.003], [10.411, 5.834, 11.018], [1.024, 2.008, 2.591], [6.189, 10.339, 3.995], [2.359, 7.1, 2.506], [1.717, 0.634, 4.984], [1.198, 10.418, 0.07], [8.412, 1.473, 0.575], [7.077, 7.798, 3.1], [10.332, 7.317, 4.436], [9.852, 11.266, 9.891], [0.761, 1.656, 7.951], [7.888, 5.061, 2.414], [2.926, 2.648, 6.177], [10.232, 3.089, 9.47], [7.751, 4.928, 9.85], [4.622, 7.241, 7.078], [8.471, 2.263, 3.237], [6.952, 5.476, 4.76], [8.95, 1.634, 7.646], [7.52, 0.795, 5.326], [5.0, 6.812, 4.656], [6.49, 5.266, 7.412], [1.679, 7.86, 6.279], [8.393, 6.851, 6.071], [4.939, 4.13, 5.708], [8.018, 10.4, 7.048], [3.833, 9.223, 5.114], [9.078, 3.784, 0.664], [1.766, 10.549, 2.628], [0.08, 8.517, 2.515], [9.946, 6.265, 2.254], [9.628, 7.028, 8.689], [7.709, 6.908, 0.335], [1.07, 5.097, 1.676], [6.095, 3.489, 3.295], [3.826, 1.375, 8.049], [9.962, 8.656, 10.998]], "Ta": [[5.05, 4.892, 3.896], [8.202, 5.803, 8.333], [6.589, 8.143, 1.191], [8.741, 6.209, 3.991], [4.518, 3.206, 7.325], [4.999, 0.153, 9.126], [3.183, 8.545, 7.074], [3.125, 5.462, 1.614], [1.599, 0.666, 1.485], [9.443, 0.24, 6.182], [5.222, 8.64, 3.983], [3.075, 0.727, 6.218], [4.841, 2.331, 0.696], [6.382, 10.691, 5.96], [0.506, 6.581, 2.882], [6.424, 6.799, 6.222], [11.285, 7.309, 9.873], [10.652, 2.777, 7.607], [7.599, 3.171, 1.852]], "Ti": [[10.065, 0.85, 0.075], [11.174, 9.286, 0.858], [8.959, 5.606, 0.766]]}}, "structure_relaxed_by_dft": {"cubic_cell_side_angstrom": 11.219, "positions_angstrom": {"La": [[0.932, 3.288, 4.329], [8.03, 9.321, 9.36], [0.819, 10.808, 8.973], [0.671, 3.93, 10.76], [7.595, 2.369, 9.531], [7.942, 11.148, 2.72], [0.523, 9.789, 4.661], [4.878, 6.408, 9.256], [3.149, 8.705, 0.249], [11.178, 6.311, 6.49], [7.664, 3.154, 5.471]], "O": [[4.981, 5.821, 2.129], [9.516, 10.628, 4.475], [9.589, 4.625, 4.539], [7.067, 7.382, 8.18], [10.046, 1.94, 5.657], [3.287, 4.338, 3.412], [3.345, 6.286, 11.162], [6.105, 1.442, 1.817], [0.373, 4.043, 6.645], [10.556, 10.439, 6.929], [3.992, 4.359, 8.531], [4.434, 0.633, 5.667], [2.326, 10.387, 7.063], [6.107, 2.339, 7.623], [6.627, 11.152, 9.52], [5.037, 1.797, 10.208], [4.973, 10.104, 7.525], [3.571, 10.582, 10.008], [3.182, 8.157, 8.88], [0.989, 5.747, 9.088], [3.379, 0.99, 1.154], [9.063, 4.246, 7.294], [5.471, 8.196, 10.76], [0.949, 7.698, 0.237], [6.422, 8.649, 5.594], [10.274, 10.945, 1.433], [6.265, 3.587, 0.429], [7.523, 9.603, 0.831], [0.492, 8.584, 8.688], [1.011, 5.661, 4.376], [4.777, 8.696, 2.032], [3.383, 3.675, 0.736], [0.568, 1.465, 11.052], [10.386, 5.712, 10.921], [0.896, 2.107, 2.362], [5.978, 10.296, 3.887], [2.436, 7.101, 2.478], [1.409, 0.825, 4.906], [1.215, 10.238, 0.166], [8.273, 1.452, 0.563], [7.0, 7.794, 3.06], [10.339, 7.28, 4.401], [9.713, 11.167, 9.856], [0.91, 1.52, 7.564], [7.922, 4.985, 2.375], [2.813, 2.866, 6.094], [10.294, 2.874, 9.349], [7.851, 4.858, 9.809], [4.655, 7.21, 7.028], [8.464, 2.183, 3.24], [6.965, 5.478, 4.673], [8.812, 1.556, 7.642], [7.25, 0.8, 5.28], [4.955, 6.708, 4.646], [6.505, 5.183, 7.332], [1.751, 7.874, 6.208], [8.437, 6.757, 6.009], [5.052, 3.992, 5.613], [7.655, 10.335, 7.027], [3.934, 9.179, 5.134], [9.196, 3.658, 0.722], [1.754, 10.55, 2.784], [0.104, 8.551, 2.556], [9.907, 6.282, 2.196], [9.68, 6.89, 8.551], [7.647, 6.803, 0.316], [1.116, 5.081, 1.706], [6.129, 3.441, 3.238], [3.646, 1.468, 8.058], [9.882, 8.541, 10.837]], "Ta": [[5.063, 4.83, 3.848], [8.227, 5.69, 8.235], [6.56, 8.085, 1.124], [8.767, 6.124, 3.953], [4.444, 3.181, 7.242], [4.821, 0.184, 9.012], [3.252, 8.584, 7.059], [3.148, 5.443, 1.6], [1.578, 0.624, 1.496], [9.121, 0.139, 6.222], [5.176, 8.499, 3.871], [2.603, 0.963, 6.29], [4.797, 2.311, 0.741], [5.989, 10.655, 5.826], [0.554, 6.632, 2.849], [6.439, 6.787, 6.163], [0.037, 7.181, 9.815], [10.572, 2.683, 7.451], [7.609, 3.065, 1.827]], "Ti": [[9.983, 0.931, 0.067], [11.024, 9.196, 0.862], [8.913, 5.488, 0.723]]}}, "run_times": ["melt and quench on the learned potential PET-MAD-S 1.6 (with VASP's single points, to correct its pressure), 6 runs (99 to 103 atoms): 5,740 to 8,713 s each on 4 vCPUs (AMD EPYC, Intel Xeon).", "r²SCAN+rVV10 relaxation in VASP, 6 runs (99 to 103 atoms): 682 to 5,360 s each on 16 vCPUs (AMD EPYC, Intel Xeon).", "r²SCAN response to a field in VASP, 4 runs (99 to 103 atoms): 2,038 to 3,332 s each on 16 vCPUs (AMD EPYC, Intel Xeon).", "r²SCAN+rVV10 force constants in VASP, 4 runs (99 to 103 atoms): 922 to 2,161 s each on 16 vCPUs (AMD EPYC).", "r²SCAN+rVV10 elastic constants in VASP, 6 runs (99 to 103 atoms): 2,062 to 4,241 s each on 16 vCPUs (AMD EPYC).", "HSE06 levels in VASP, 4 runs (99 to 103 atoms): 428 to 599 s each on 16 vCPUs (AMD EPYC, Intel Xeon).", "r²SCAN optical spectrum in VASP, 4 runs (99 to 103 atoms): 873 to 2,032 s each on 16 vCPUs (AMD EPYC, Intel Xeon).", "r²SCAN response to a field in VASP (again, by damped steps, as the Born charges had missed their sum rule) (99 atoms): 2,439 s on 16 vCPUs (Intel Xeon)."]}